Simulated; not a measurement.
{"formula": "MgCrN2", "space_group": "P6_3/mmc", "property": "dielectric response", "method": {"name": "r²SCAN finite displacements for the vibrations and the Born charges, by forces and Berry phases, and HSE06 perturbation theory for the electronic permittivity, at 0 K, in its magnetic order and averaged over that order's domains", "program": "dft", "known_error": "In our tests of this method on magnetic insulators in which HSE06 gave a value, most of them with a U, the electronic permittivity was typically 5% from the measured one (12 crystals, whose mean errors reached 10%), and the static one typically 7% (15, many measured at room temperature, whose mean errors reached 21%)."}, "notes": ["Perturbation theory here doesn't take r²SCAN with spin, so the electronic permittivity is HSE06's, on the same structure.", "The indices and the reflectance, at normal incidence, hold well below the gap and above the vibrations, and the polarisability is by Clausius and Mossotti's relation. A single permittivity is a mean over directions, and the single index and the reflectance follow from the mean electronic permittivity. The principal indices are listed lowest first, and the birefringence is their spread.", "Tensors have x along a and y in the plane of a and b, and a Born tensor is that of the atom at its site's listed position, with a row for each direction of the field.", "The listed frequencies are harmonic, at Γ and transverse, with each degenerate set given once. Stability away from Γ wasn't calculated.", "The remaining notes are on the crystal's structure and ground state.", "A non-collinear magnetic order, of which none was calculated, may be lower.", "r²SCAN can choose the wrong magnetic order, or give one to a crystal that really has none."], "caution": "Some of these results are doubtful; see the notes after them.", "values": {"static_permittivity": 20.0, "electronic_permittivity": 16.6, "ionic_permittivity": 3.46, "refractive_index": 4.07, "principal_refractive_indices": [2.642, 4.623, 4.623], "birefringence": 1.98, "reflectance_below_the_gap": 0.367, "electronic_polarisability_Å3_per_formula_unit": 6.94, "static_permittivity_tensor": [[24.2, 0, 0], [0, 24.2, 0], [0, 0, 11.7]], "electronic_permittivity_tensor": [[21.4, 0, 0], [0, 21.4, 0], [0, 0, 6.98]], "born_charges_e": [{"site": "Mg", "mean": 2.43, "tensor": [[2.0, 0, 0], [0, 2.0, 0], [0, 0, 3.27]]}, {"site": "Cr", "mean": -0.03, "tensor": [[-0.16, 0, 0], [0, -0.16, 0], [0, 0, 0.24]]}, {"site": "N", "mean": -1.2, "tensor": [[-0.92, 0, 0], [0, -0.92, 0], [0, 0, -1.75]]}], "infrared_active_frequencies_cm-1": [297, 433, 606, 720], "permittivity_that_each_adds": [1.54, 1.18, 0.37, 0.38], "other_optical_frequencies_cm-1": [162, 229, 263, 426, 511, 526, 600, 783, 798, 807], "highest_polar_longitudinal_frequency_cm-1": 791}, "structure": {"cell": {"a": 2.801, "c": 10.203}, "sites": [["Mg", "2a", 0, 0, 0], ["Cr", "2c", "1/3", "2/3", 0.25], ["N", "4f", "1/3", "2/3", 0.634]], "relaxed_in": "r²SCAN", "starting_structure": "a calculated one from the Open Quantum Materials Database"}, "ground_state": {"method": "r²SCAN", "program": "dft", "energy_above_hull_meV_per_atom": 54, "magnetic_order": "antiferromagnetic"}, "notes_on_the_results": {"notes": ["Of the 3.46 that the ions add to the mean permittivity, 1.54 comes from the vibration at 297 cm⁻¹ (kinetic energy 72% Mg and 28% Cr), 1.18 from that at 433 cm⁻¹ (76% Mg and 21% Cr) and 0.38 from that at 720 cm⁻¹ (70% N and 29% Cr). The polar vibrations' mean frequency, weighted by what each adds and taken over inverse squares, is 369 cm⁻¹.", "The lowest optical vibration's kinetic energy is 76% Cr and 24% N, and the highest one's 89% N and 11% Mg.", "Where the gap without exact exchange is narrow or closed, as it is here, HSE06's electronic permittivity can be far off.", "The structure's symmetry forbids piezoelectricity.", "For comparison, the crystal was relaxed again and calculated wholly in PBEsol, with a U of 2.8 eV on Cr. Its volume there is 1.2% larger. Its gap on the k-mesh is then 0.61 eV. That gives a mean electronic permittivity of 21.71 and a static one of 25.6, with the lowest vibration at 154 cm⁻¹. That relaxation, and any run in PBEsol with phonons or Berry phases, count in this record's times, but not in its values.", "The remaining notes are on the crystal's structure and ground state.", "Another structure of this formula, one built by analogy with a form of MgMnN₂, in space group C2/m, lies 19 meV per atom below the crystal.", "Without a U, the gap in r²SCAN of a compound with moments on an open d shell can be several times too narrow."]}, "run_times": {"this_property": ["r²SCAN finite-difference Γ-point phonons with their ground state (32 atoms, 144 k-points, spin-polarised): 21 min on 16 vCPUs (Intel Xeon).", "r²SCAN single point with Berry-phase polarisation, 14 runs (32 atoms, 224 k-points, spin-polarised): 44 s to 4.6 min each on 16 vCPUs (Intel Xeon), summing to 37 min.", "HSE06 single point (32 atoms, 36 k-points, spin-polarised): 1.8 min on 16 vCPUs (Intel Xeon).", "HSE06 DFPT permittivity and Born charges with their ground state (32 atoms, 36 k-points, further k-points of its own for the field's response, spin-polarised): 14 min on 32 vCPUs (Intel Xeon).", "PBEsol+U single point, 2 runs (32 atoms, 36 k-points, spin-polarised): 16 to 18 s each on 4 vCPUs (AMD EPYC).", "PBEsol+U single point, 2 runs (32 atoms, spin-polarised): 12 s (144 k-points) and 13 s (128 k-points) on 16 vCPUs (AMD EPYC).", "PBEsol+U search for the lowest filling of the orbitals (32 atoms, 8 k-points, spin-polarised, light settings): 28 s on 4 vCPUs (AMD EPYC).", "PBEsol+U relaxation (32 atoms, 64 k-points, spin-polarised, 5 steps): 16 s on 16 vCPUs (AMD EPYC).", "PBEsol+U single point with band energies, 3 runs (32 atoms, 144 k-points, spin-polarised): from 14 s (bands at 20 k-points) to 33 s (bands at 108 k-points) on 16 vCPUs (AMD EPYC), summing to 67 s.", "PBEsol+U DFPT Γ-point phonons, permittivity and Born charges with their ground state (32 atoms, 80 k-points, further k-points of its own for the field's response, spin-polarised): 8.4 min on 16 vCPUs (Intel Xeon).", "Together these used 26 vCPU-hours."]}}